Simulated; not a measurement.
{"formula": "CuFeP2O7", "space_group": "P1", "property": "lattice thermal conductivity", "of": {"temperature_K": 600}, "method": {"name": "the phonons' Boltzmann equation with three-phonon, four-phonon and isotope scattering but none by spins, and wave-like tunnelling between branches, on forces from r²SCAN+U", "program": "The DFT code, phono3py 4.13 and FourPhonon 1.3, with our own scripts for the force constants", "known_error": "In our tests near 300 K, some in PBEsol, crystals that were too anharmonic for this method or had imaginary modes came out at 0.3 to 4 times the measured value."}, "notes": ["The crystal is taken as perfectly ordered, and any mixing of its elements on one kind of site, as in a solid solution, would usually lower the conductivity, and greatly if their masses differ widely.", "The forces are those of the antiferromagnetic state that was calculated, at 0 K. Heat that the spins carry is left out, and so is their scattering of phonons. That scattering would lower the lattice's part, above all where the spins are disordered. In our test at 300 K, MnF₂, MnO and MnTe, and NiO and Fe₂O₃ with a U, came out at 0.7 to 1.4 times their measured conductivities, but Cr₂O₃ at 3.4 times.", "An element's sites are numbered in the order in which the structure lists them.", "Wavevectors q are in the reciprocal axes of the conventional cell.", "The remaining notes are on the crystal's structure and ground state.", "r²SCAN binds monovalent Cu in oxides too weakly against divalent Cu and the metal, by about 0.1 eV for each Cu atom in our test against measurement. So it makes Cu₂O unstable against CuO and Cu, though the real one is stable.", "r²SCAN+U can choose the wrong magnetic order, or give one to a crystal that really has none.", "With a U, an order of the d orbitals can distort a crystal far more than it really does."], "caution": "Some of these results are doubtful; see the notes after them.", "structure": {"cell": {"a": 4.526, "b": 5.246, "c": 5.406, "alpha": 102.56, "beta": 99.16, "gamma": 100.17}, "sites": [["Cu", "1a", 0, 0, 0], ["Fe", "1a", 0.0027, 0.6259, 0.3877], ["P", "1a", 0.4217, 0.5039, 0.9059], ["P", "1a", 0.6048, 0.0837, 0.4915], ["O", "1a", 0.2282, 0.3736, 0.0716], ["O", "1a", 0.2493, 0.6463, 0.7397], ["O", "1a", 0.2993, 0.9255, 0.317], ["O", "1a", 0.5215, 0.2576, 0.7369], ["O", "1a", 0.7271, 0.6868, 0.0622], ["O", "1a", 0.7797, 0.2564, 0.3498], ["O", "1a", 0.8006, 0.9114, 0.6102]], "relaxed_in": "r²SCAN+U (U = 2.5 eV on Fe)", "starting_structure": "a calculated one from the Open Quantum Materials Database"}, "values": {"conductivity_W_per_m_K": null}, "ground_state": {"method": "r²SCAN+U", "program": "dft", "energy_above_hull_meV_per_atom": 20, "magnetic_order": "antiferromagnetic"}, "notes_on_the_results": {"notes": ["The conductivity isn't settled, since at 600 K the calculated widths of its phonons are on average 22.5% of their frequencies, counting none as over 100%, and we trust this perturbation theory only up to 8%. Without four-phonon scattering, whose calculated rates are unsure once they are so high, the mean width would be 11.0%. The fitted force constants give no imaginary phonon.", "The solution itself came to 1.19 W/(m K), as a mean over directions. That and the figures below may be far off, and count as no values. In our tests, crystals that were too anharmonic mostly came out at 0.4 to 0.9 times their measured conductivities, but CuI at 4 times. The force constants were fitted to the forces in 142 randomly displaced supercells, without the long-range forces of Born charges, for which the crystal's gap in r²SCAN+U is too narrow.", "By direction, the solution came to 1.12 W/(m K) along a, 1.26 along b and 1.19 along c, and its principal values are 1.09, 1.15 and 1.33. The lowest lies 24° from a.", "The heat capacity is 3.29 MJ/(m³ K). In displacements as large as classical thermal motion's, the cubic forces are 20% of the harmonic ones. The strongest bonds set that figure, which says little of a loosely held atom. Over all the modes, most of which carry little heat, the phonons' widths are on average 22.5% of their frequencies, and would be 11.0% without four-phonon scattering. Four-phonon collisions make 39% of the scattering of those that carry the heat.", "Half of the heat is carried by phonons below 189 cm⁻¹, and nine tenths below 423, in a spectrum that reaches 1145 and whose widest gap runs from 722 to 924. Half is carried by free paths of over 0.32 nm, in modes that hold 8.4% of the heat capacity. Half is carried by phonons that are faster than 2.1 km/s, and half by those that live longer than 0.17 ps. These medians follow whichever modes still carry the heat, so more scattering can raise them.", "By frequency, in steps of 100 cm⁻¹ from zero, the shares of the heat are 30, 24, 19, 16, 2 and 6%, with 2% above 600. By branch, counted from the lowest at each wavevector, the first 6 carry 6, 12, 11, 4, 4 and 3%, and the other 27 together 61%.", "These are the 8 modes with the largest shares of the heat on this mesh of 891 wavevectors, each with its number of equivalent wavevectors, its frequency, speed and lifetime, and their joint share: branch 3 at q = (0, 1/9, 0), ×2, 54 cm⁻¹, 6.7 km/s, 0.52 ps, 1.3%; branch 2 at q = (0, 0, 1/9), ×2, 29 cm⁻¹, 3.8 km/s, 1.6 ps, 1.2%; branch 3 at q = (1/11, 0, 0), ×2, 48 cm⁻¹, 6.5 km/s, 0.51 ps, 1.1%; branch 2 at q = (1/11, 0, 0), ×2, 29 cm⁻¹, 4.0 km/s, 0.93 ps, 0.7%; branch 2 at q = (0, 1/9, 0), ×2, 30 cm⁻¹, 4.2 km/s, 0.77 ps, 0.7%; branch 1 at q = (0, 1/9, −1/9), ×2, 23 cm⁻¹, 2.9 km/s, 1.5 ps, 0.7%; branch 1 at q = (1/11, 0, 0), ×2, 21 cm⁻¹, 3.2 km/s, 1.3 ps, 0.7%; branch 1 at q = (1/11, −1/9, 0), ×2, 26 cm⁻¹, 3.1 km/s, 1.3 ps, 0.6%. The modes nearest Γ also stand for the longer waves that the mesh misses, so their shares, and those of the lowest frequencies, depend on the mesh. The four-phonon rates are sampled at random, so the lifetime and share of a mode that is scattered mostly that way can be far off.", "It would be 24% higher without four-phonon scattering, the same with one isotope of each element, and the same by relaxation times, which treat every collision as resisting the flow. Tunnelling between modes gives 78% of it, or 0.92 W/(m K), which is left out of the shares of the heat above. In grains of 100 nm, whose walls scatter every phonon, it is 1.19 W/(m K), or 100% as much. That includes 0.92 W/(m K) of tunnelling, which was calculated again with the walls' scattering added to the modes' widths. Of the heat in those grains, tunnelling aside, half is carried below 190 cm⁻¹ and nine tenths below 424, and the lowest three branches carry 29%. With tunnelling, the conductivity within such a grain is 1.12 W/(m K) along a, 1.26 along b and 1.18 along c. Tunnelling isn't calculated again for the mean values without four-phonon scattering and with one isotope of each element, but is held at 0.92 W/(m K).", "By the fitted force constants, the lowest optical mode at Γ is 74 cm⁻¹, with 70% of its kinetic energy on Cu and 21% on O; and the lowest mode of the waves that double the cell, at q = (1/2, 1/2, 0), is 27 cm⁻¹, with 72% of its kinetic energy on O (32% on O4 and 25% on O2), 14% on Fe and 14% on P. Under 40 cm⁻¹ the fit can be off by tens of cm⁻¹, and can hide a weak instability. A mode can be low because its atoms are heavy, so these shares needn't show which atom is held most loosely.", "At 600 K its phonons are strongly damped. Heat then also shifts their frequencies, which is left out, and can change the value by a third or more. The widths and the four-phonon share may be too high, and the conductivity too low, since the crystal has stiff bonds, with phonons up to 1145 cm⁻¹, and where such bonds swing, as in a molecular ion, this method can overstate four-phonon scattering.", "In its harmonic spectrum, by frozen waves, a mode at Γ or on the zone's boundary is too soft, beside the calculation's noise, to be sure of its frequency or that it's real.", "The remaining notes are on the crystal's structure and ground state.", "The crystal's relaxation began in space group C2 with 11 atoms in the primitive cell, and didn't keep that symmetry.", "The crystal has moments on Cu, which has no U, and in our tests on such compounds so narrow a gap in r²SCAN+U was typically a seventh of HSE06's."]}, "run_times": {"this_property": ["Drawing of randomly displaced supercells: 4 s on 4 vCPUs (AMD EPYC).", "r²SCAN+U single point, 146 runs (spin-polarised): from 1.8 min (66 atoms, 20 k-points) to 17 min (110 atoms, 3×3×3 k-mesh) on 16 vCPUs, summing to 12 h.", "phono3py and FourPhonon, phonon Boltzmann transport with three-phonon scattering and randomly sampled four-phonon processes, after a fit of force constants to given forces (11 atoms, 891 three-phonon q-points): 20 min on 16 vCPUs (AMD EPYC).", "Together these used 195 vCPU-hours."]}}